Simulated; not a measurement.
{"film": "amorphous In–Ga–Zn oxide (In:Ga:Zn = 3:1:1)", "defect": "one added H", "method": "Plane-wave PAW DFT in VASP 6.6.1, with the potentials In_d, Ga_d_GW, Zn, O and H, at 450 eV, in a periodic amorphous cell of about 72 metal atoms, made self-consistent at the one k-point (¼, ¼, ¼). Each run begins with a rough one in PBEsol, which in a charged cell gives a BRMIX warning, as it starts from neutral atoms. Every run is a single point at a structure that r²SCAN relaxed in our DFT code, in a cell that a learned potential had quenched. A defect's structure is a minimum from a search about one site. It needn't be the lowest there, nor its charge the stable one. The cell has one defect for about 100 O, and a uniform background cancels any charge. Its O are matched to the perfect film's by the least movement, which also names any vacant site, and a distance from the defect is from the nearest of that site and its H. r²SCAN and LAK are meta-GGAs, and HSE06 is a screened hybrid. A quadrupole coupling, as NMR sees it, is C_Q = eQV_zz/h, where V_zz is the largest principal value in size of the electric field gradient at the nucleus, with the atoms at rest and no spin. η is that tensor's asymmetry, from 0 to 1, and near 1 the sign of C_Q means little. Q is 2.85783 for ²H, −25.58 for ¹⁷O, 772 for ¹¹⁵In, 107 for ⁷¹Ga and 122 for ⁶⁷Zn, in mb (Pyykkö, Mol. Phys. 116, 1328, 2018), the last good to 8%. The cores are frozen, so their polarisation is left out. The atoms described are any H, any hydroxyl's O, the nearest metal to any H on metal and, where electrons are trapped, the nearby metal or pair of metals whose spheres gain most s electrons in r²SCAN. Beside an H, those must also match the metals that hold the electrons in our DFT code. If that leaves no O or no metal, the most changed one is added, which is that within 4 Å whose 1s level the defect moves most, up or down. In, Ga and Zn count as bonded to O within 2.65, 2.35 and 2.5 Å, and to H within 2.45, 2.2 and 2.25, and H to O within 1.3.", "film's_making": "The film is modelled by 8 cubic, periodic and stoichiometric cells of 168 atoms, with no surface and no hydrogen of their own. A learned potential cooled each from a melt, at 10 K/ps from 1,900 to 700 K, at no pressure. r²SCAN relaxed the cells to zero pressure, though a cube keeps a shear stress of about 1 GPa, and aged them: it put a vacancy (neutral, and +2) or a proton at each O, or a hydride beside each metal atom, relaxed, undid that and relaxed again, and kept any form that was over 0.04 eV lower with no O–O or metal–metal bond. A wider search can still find lower ones. A sputtered or ALD film isn't made so, and its structure may differ.", "known_errors": "Against PySCF's r²SCAN with all electrons in 11 small molecules, the gradients at In, Ga and Zn were on average 10 to 12% too small with the usual potentials, and 2 to 4% with semicore ones, which free the next s and p shells. With either they were about 4% too small at O, and 3% too large at H. In four cells of amorphous InGaZnO₄, semicore potentials raised In's by 10%, Ga's by 9% and Zn's by 4%. No value here is corrected for that. In five defects' cells with the usual potentials, a cutoff of 600 eV or four k-points moved an element's in r²SCAN by under 1% on average. No larger cell was tried, and no second code has repeated a film.", "lab_check": "Against seven measured couplings of Zn, Ga and O in crystalline oxides and hydroxides, r²SCAN's median miss was 20%, which misses our bar of 15%, LAK's 20% and HSE06's 18%. r²SCAN's were 20 to 26% too small at three Ga, 43% at the one Zn, and up to 17% too large at three O. With semicore potentials, which we tried afterwards, its median miss was 18%. We found none at In or H, or in a film.", "series": "Quadrupole couplings: added H atoms in amorphous In–Ga–Zn oxide (In:Ga:Zn = 3:1:1)", "cell": {"name": "cell 7, site 151", "atoms_with_no_defect": "In42 Ga14 Zn14 O98", "side_Å": 12.91, "film's_density_g/cm³": 6.27}, "charge": "+1", "hydrogen_is": "a hydroxyl", "atoms_within_4_Å_of_the_defect_or_described_below,_by_their_numbers_in_this_cell,_xyz_in_Å": "H 168: 0.00 0.00 0.00; O 157: 0.32 -0.35 -0.87; O 78: 0.20 -0.50 1.63; In 27: 0.44 -2.26 0.31; In 20: 1.66 1.09 -1.61; O 127: -1.67 -2.00 -0.44; In 11: -1.15 -0.96 -2.25; O 81: 2.44 1.28 0.33; O 106: 0.08 2.66 -1.05; In 16: 1.54 1.12 2.17; In 25: -1.22 -0.06 3.08; O 151: -1.25 1.09 -3.02; O 88: 0.24 2.78 2.06; O 70: 2.22 -2.65 -0.77; O 144: 1.39 0.19 -3.54; O 97: -3.62 0.68 1.03; In 21: -3.47 -1.55 0.61; O 77: -2.31 -1.80 2.50; In 26: -1.93 2.88 -1.76", "about_this_form": ["The film doesn't go back once this defect is undone, so its changes include a lasting rearrangement."], "nuclei": [{"nucleus": "²H of atom 168", "is": "a hydroxyl's H", "neighbours_(and_how_many_O_each_metal_has)": "nearest O at 0.991 and 1.72 Å; its O has In at 2.10 Å (6 O), In at 2.11 Å (5 O), In at 2.25 Å (6 O)", "C_Q_MHz": {"r²SCAN": 0.216, "LAK": 0.214, "HSE06": 0.218}, "η": {"r²SCAN": 0.07, "LAK": 0.08, "HSE06": 0.07}}, {"nucleus": "¹⁷O of atom 157", "is": "a hydroxyl's O", "neighbours_(and_how_many_O_each_metal_has)": "In at 2.10 Å (6 O), In at 2.11 Å (5 O), In at 2.25 Å (6 O); H at 0.991 Å", "from_the_defect_Å": 0.99, "in_the_perfect_film": "In at 2.00 Å (5 O), In at 2.02 Å (5 O), In at 2.07 Å (6 O)", "moved_from_there_Å": 0.25, "in_the_perfect_film_in_r²SCAN": {"C_Q_MHz": 5.25, "η": 0.47}, "C_Q_MHz": {"r²SCAN": -4.79, "LAK": -5.11, "HSE06": -4.75}, "η": {"r²SCAN": 0.34, "LAK": 0.26, "HSE06": 0.39}}, {"nucleus": "¹¹⁵In of atom 16", "is": "the most changed metal within 4 Å", "neighbours": "O at 2.05, 2.12, 2.14, 2.17, 2.23 and 2.63 Å; nearest metal In at 3.13 Å", "from_the_defect_Å": 2.89, "in_the_perfect_film": "O at 2.07, 2.08, 2.08, 2.09 and 2.57 Å; nearest metal In at 3.17 Å", "moved_from_there_Å": 0.27, "in_the_perfect_film_in_r²SCAN": {"C_Q_MHz": 218, "η": 0.69}, "C_Q_MHz": {"r²SCAN": 209, "LAK": 208, "HSE06": 221}, "η": {"r²SCAN": 0.69, "LAK": 0.69, "HSE06": 0.69}}], "other_atoms_within_4_Å": {"columns": "the atom (and its neighbours), its distance from the defect in Å, C_Q in MHz in the perfect film in r²SCAN, the same here in r²SCAN, LAK and HSE06, and η here in r²SCAN", "rows": ["O 78 (In3) 1.72 6.08 4.07 3.73 4.35 0.63", "In 27 (6 O) 2.32 203 -97 -95 -102 0.60", "In 20 (6 O, was 5 O) 2.55 -236 190 188 197 0.33", "O 127 (In3Ga) 2.64 -1.99 -1.96 -1.89 -2.03 0.93", "In 11 (5 O) 2.71 -344 -230 -226 -241 0.54", "O 81 (In3) 2.77 5.63 5.55 5.07 5.86 0.45", "O 106 (In4) 2.86 2.80 2.15 2.01 2.26 0.90", "In 25 (5 O) 3.31 281 329 324 346 0.24", "O 151 (In4) 3.44 -2.14 2.03 2.00 2.11 0.29", "O 88 (In2Ga) 3.47 5.47 4.92 4.46 5.24 0.16", "O 70 (In2Zn2) 3.54 -2.47 3.91 3.62 4.18 0.76", "O 144 (In3, was In4) 3.81 2.55 3.89 3.54 4.16 0.58", "O 97 (InGaZn) 3.82 5.61 5.57 5.22 5.80 0.41", "In 21 (6 O, was 5 O) 3.85 275 -197 -194 -208 0.79", "O 77 (In3Zn) 3.85 -1.93 -1.44 -1.43 -1.47 0.75", "In 26 (6 O) 3.89 -297 -223 -221 -234 0.39"]}, "run_times": ["r²SCAN ground state, with core levels and field gradients, in VASP, 2 runs (168 to 169 atoms): 625 to 1,635 s each on 16 vCPUs (Intel Xeon).", "LAK ground state, with core levels and field gradients, in VASP (169 atoms): 819 s on 16 vCPUs (AMD EPYC).", "HSE06 ground state, with core levels and field gradients, in VASP (169 atoms): 2,821 s on 16 vCPUs (Intel Xeon)."]}